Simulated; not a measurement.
{"formula": "OsO2", "space_group": "P4_2/mnm", "property": "relaxed structure and ground state", "method": {"name": "revPBE", "program": "dft", "in_general": "The crystal is relaxed with density functional theory in a plane-wave PAW code, using revPBE, a GGA functional, with spin. DFT starts from a learned potential's guess (PET-MAD or PET-OMat) where that lies near the starting structure, and from the starting structure too where the guess goes far. A few collinear magnetic orders are tried wherever a moment survives, and the relaxation keeps the starting symmetry unless such an order lowers it. All this is at 0 K, for perfectly ordered crystals, without zero-point energy, spin–orbit coupling, a Hubbard U or long-range dispersion forces."}, "values": {"volume_Å3_per_atom": 11.01, "density_g_per_cm3": 11.17, "formation_energy_eV_per_atom": -0.724, "band_gap_eV": 0.0, "magnetic_order": "none"}, "structure": {"cell": {"a": 4.533, "c": 3.214}, "sites": [["Os", "2a", 0, 0, 0], ["O", "4f", 0.3079, 0.3079, 0]], "relaxed_in": "revPBE", "starting_structure": "a measured one from the Crystallography Open Database", "before_relaxation": {"space_group": "P4_2/mnm", "cell": {"a": 4.5, "c": 3.184}, "sites": [["Os", "2a", 0, 0, 0], ["O", "4f", 0.3081, 0.3081, 0]]}}, "measured": ["Measured at an unlisted temperature: a = 4.500 Å and c = 3.184 Å (Baur and Khan, Acta Crystallographica B, 1971; COD 9007542). The relaxed volume is 2.4% larger. In the measured cell, the relaxed fractional coordinates put every atom within 0.01 Å of its measured place."], "notes_on_the_results": {"notes": ["Relaxed OsO₂: space group P4_2/mnm, 6 atoms in the primitive cell, 11.01 Å³ per atom, 11.17 g/cm³", "Neighbours: Os has 6 O (2 at 1.97 and 4 at 2.02 Å) [OsO₆ octahedron, angles 75 to 105°]. O has 3 Os (1 at 1.97 and 2 at 2.02 Å). The shortest Os–Os distance is 3.21 Å.", "Formation energy: −0.724 eV per atom, from hcp Os (space group P6_3/mmc) and O₂ molecules.", "Magnetism: no moments. No lower state came from starting with parallel or opposed spins.", "Band gap (revPBE): none, so it is a metal. The density of states at the Fermi level, averaged over about 0.1 eV, is 0.49 per eV per atom."]}, "run_times": {"this_calculation": ["revPBE single point, 13 runs: from 3 s (6 atoms, 300 k-points, light settings) to 8 s (12 atoms, 160 k-points, spin-polarised, light settings) on 4 vCPUs (AMD EPYC), summing to 61 s.", "revPBE relaxation (6 atoms, 588 k-points, 6 steps): 6 s on 4 vCPUs (AMD EPYC).", "revPBE single point with band energies (6 atoms, 648 k-points, bands at 301 k-points): 5 s on 4 vCPUs (AMD EPYC).", "Together these used 4.8 vCPU-minutes."]}}